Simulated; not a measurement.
{"material": "amorphous B₀.₆Tm₀.₄O₁.₅ on 4H-SiC", "family": "amorphous insulators on GaN and silicon carbide", "design": {"channel": "4H-SiC", "host": "B", "guest": "Tm", "share": 0.4, "nitrogen": 0}, "what": "one cell of amorphous B₀.₆Tm₀.₄O₁.₅", "formula": "Tm19B29O72", "method": "Quenched from the melt with the learned potential PET-MAD, which also gave the vibrations, and relaxed with its cell in r²SCAN (our DFT code). The gap with vibrations is from one snapshot, so its difference from the gap at rest is noisy. A gap is at Γ. It passes over one filled level for every 20 anions, and up to as many empty ones that are spread over fewer than ten atoms. The optical permittivity is from r²SCAN in VASP.", "check_against_measurements": {"summary": "Barriers for holes were compared with 18 photoemission values from three groups, mostly of simple oxides on GaN. A change of insulator within one group's values was 0.63 eV off, against 1.03 eV for predicting no change, but among the metal oxides alone it was hardly better than predicting no change. Barriers for electrons failed the same check (1.6 eV off, no better than no change), and oxynitrides, the interface's own dipole and the other properties are unchecked.", "properties": {"barrier for holes": {"bar": "missed, with an error in a change of 0.63 eV, where 0.5 was allowed and predicting no change gives 1.03", "least_change_taken_as_resolved": "0.65 eV"}}, "failed": {"barrier for electrons": "an error in a change of 1.63 eV, against a bar of 0.50 and 1.60 for predicting no change"}}, "known_limit": "Against 12 measured cases on GaN and SiC, ten of this method's conduction edges were within about 0.8 eV, as often high as low. MgO's was about 3 eV too low, and that of an oxide of Al and Ti 1.5 eV too high. So a change in the barrier for electrons between insulators was no better than predicting none. Where our DFT code holds a lanthanide's 4f shell in the core, it uses pslibrary's PAW files with an added f projector. That projector was set by agreement with VASP, so a repeat in VASP isn't wholly independent.", "caveats": ["The learned potential treated Tm as Lu. DFT has Tm with its 4f shell in the core, so the edges leave out any 4f levels.", "By our own rule, a cell is partly crystallised if its cations' strongest Bragg peak is over half a perfect crystal's. Glassy ones have 0.15 to 0.4 of it, and some lie between.", "The hybrid's gaps of these glasses can miss those of real films by about 2 eV either way. Silica's is 9.9 eV against a measured 8.9 (Afanas'ev and Stesmans, 2000), and MgO's barriers on GaN are 2.3 eV for holes and 0.1 for electrons, against a measured 1.2 and 2.8 (Supardan and colleagues, 2019)."], "quench_ps": 15.0, "partly_crystallised": false, "density_g_cm3": 5.429, "optical_permittivity_zz": 2.934, "gap_ev": {"r2scan": 5.302, "hse06": 6.458, "dielectric_dependent_pbe0": 8.102, "dielectric_dependent_pbe0_with_vibrations": 7.747}, "cations": {"B": {"anions_around": 3.172, "median_bond_angstrom": 1.383}, "Tm": {"anions_around": 7.211, "median_bond_angstrom": 2.286}}, "largest_force_left_ev_angstrom": 0.13, "structure_from_learned_potential": {"lattice_angstrom": [[11.367, 0.0, 0.0], [0.0, 11.367, 0.0], [0.0, 0.0, 11.367]], "sites_fractional": [["O", 0.6405, 0.1998, 0.1021], ["B", 0.2561, 0.8512, 0.2918], ["O", 0.6322, 0.1335, 0.9007], ["O", 0.9168, 0.7766, 0.8777], ["B", 0.5715, 0.1102, 0.1438], ["O", 0.0592, 0.2336, 0.2225], ["B", 0.7453, 0.2474, 0.4598], ["Tm", 0.9439, 0.6708, 0.2927], ["O", 0.4445, 0.5656, 0.245], ["B", 0.6654, 0.9432, 0.6644], ["O", 0.6102, 0.5827, 0.0144], ["O", 0.9284, 0.038, 0.5674], ["O", 0.6991, 0.6867, 0.3767], ["Tm", 0.0838, 0.8129, 0.54], ["O", 0.2453, 0.5582, 0.1133], ["O", 0.7418, 0.398, 0.7446], ["O", 0.3079, 0.9059, 0.8016], ["O", 0.0904, 0.6248, 0.5743], ["B", 0.2833, 0.2634, 0.4691], ["B", 0.0749, 0.3203, 0.5338], ["O", 0.9212, 0.8039, 0.6715], ["O", 0.8987, 0.5834, 0.4772], ["O", 0.9181, 0.818, 0.4328], ["O", 0.7752, 0.7149, 0.0293], ["O", 0.193, 0.1281, 0.0103], ["B", 0.4502, 0.2436, 0.6482], ["Tm", 0.9404, 0.9846, 0.7589], ["O", 0.3688, 0.4937, 0.7217], ["B", 0.4002, 0.3289, 0.0676], ["B", 0.9035, 0.7273, 0.7634], ["O", 0.5511, 0.9373, 0.7048], ["B", 0.6581, 0.6798, 0.0588], ["O", 0.7067, 0.3576, 0.4454], ["B", 0.2032, 0.2598, 0.0121], ["Tm", 0.723, 0.213, 0.7453], ["O", 0.4771, 0.0133, 0.4403], ["O", 0.7421, 0.0037, 0.7326], ["B", 0.9643, 0.9466, 0.2073], ["O", 0.4909, 0.393, 0.3492], ["Tm", 0.5118, 0.1982, 0.4085], ["O", 0.0483, 0.9981, 0.9258], ["O", 0.0752, 0.9731, 0.1741], ["O", 0.1128, 0.9064, 0.7114], ["Tm", 0.599, 0.9373, 0.891], ["O", 0.2381, 0.8002, 0.9736], ["Tm", 0.4129, 0.6704, 0.066], ["O", 0.5615, 0.2164, 0.6233], ["B", 0.2309, 0.8938, 0.7085], ["O", 0.4, 0.2438, 0.7581], ["B", 0.6726, 0.2033, 0.9875], ["B", 0.5701, 0.6132, 0.657], ["O", 0.8985, 0.2889, 0.1005], ["O", 0.1814, 0.7972, 0.3693], ["O", 0.0991, 0.6901, 0.1666], ["O", 0.1229, 0.1542, 0.8128], ["B", 0.3262, 0.8503, 0.9096], ["B", 0.0188, 0.2778, 0.1223], ["O", 0.0911, 0.3093, 0.0279], ["O", 0.6633, 0.5721, 0.5897], ["O", 0.2821, 0.9684, 0.2896], ["O", 0.0107, 0.4241, 0.5392], ["O", 0.8222, 0.2348, 0.5572], ["B", 0.1354, 0.5979, 0.0957], ["Tm", 0.7449, 0.888, 0.1444], ["O", 0.8988, 0.5472, 0.1647], ["O", 0.4433, 0.3085, 0.9543], ["O", 0.3322, 0.7821, 0.2243], ["Tm", 0.0643, 0.8339, 0.0276], ["Tm", 0.4558, 0.8702, 0.5577], ["O", 0.8754, 0.0129, 0.2512], ["B", 0.7884, 0.7967, 0.9234], ["B", 0.842, 0.3451, 0.0136], ["B", 0.4657, 0.4454, 0.246], ["O", 0.5522, 0.5738, 0.7706], ["O", 0.0775, 0.5604, 0.375], ["O", 0.7027, 0.1496, 0.4059], ["O", 0.4958, 0.6861, 0.6023], ["O", 0.7011, 0.7686, 0.84], ["O", 0.9259, 0.8323, 0.1718], ["O", 0.4896, 0.1285, 0.2283], ["B", 0.9308, 0.1609, 0.6022], ["Tm", 0.7246, 0.5479, 0.8584], ["O", 0.0507, 0.5576, 0.0153], ["B", 0.4284, 0.5541, 0.8037], ["Tm", 0.4727, 0.9348, 0.2704], ["O", 0.8593, 0.6202, 0.7377], ["O", 0.2921, 0.2837, 0.1003], ["O", 0.5105, 0.7749, 0.3865], ["Tm", 0.8121, 0.9877, 0.4286], ["O", 0.4385, 0.8467, 0.9533], ["O", 0.1899, 0.3391, 0.4891], ["O", 0.3308, 0.5634, 0.4634], ["O", 0.596, 0.7577, 0.1271], ["O", 0.6935, 0.8883, 0.5597], ["O", 0.7521, 0.2903, 0.9522], ["O", 0.2735, 0.8622, 0.5993], ["O", 0.2488, 0.2971, 0.891], ["B", 0.3701, 0.286, 0.8637], ["B", 0.941, 0.5262, 0.0592], ["B", 0.6296, 0.7813, 0.3603], ["Tm", 0.2047, 0.1256, 0.2201], ["O", 0.5852, 0.9962, 0.1052], ["O", 0.909, 0.1701, 0.7279], ["O", 0.3884, 0.5915, 0.9051], ["O", 0.3776, 0.2693, 0.5505], ["O", 0.8678, 0.459, 0.9783], ["O", 0.4695, 0.3887, 0.1393], ["O", 0.6686, 0.8896, 0.3199], ["B", 0.1216, 0.0905, 0.9178], ["B", 0.0235, 0.5529, 0.4883], ["O", 0.7813, 0.918, 0.9623], ["O", 0.1487, 0.345, 0.7129], ["B", 0.1641, 0.2669, 0.7938], ["Tm", 0.2309, 0.4962, 0.6083], ["Tm", 0.8136, 0.4373, 0.5793], ["Tm", 0.5134, 0.5764, 0.4312], ["Tm", 0.7947, 0.7207, 0.5511], ["Tm", 0.2459, 0.6187, 0.3053], ["O", 0.3004, 0.2019, 0.3723], ["O", 0.0346, 0.212, 0.5498]]}, "structure_after_r2scan": {"lattice_angstrom": [[11.218, 0.042, 0.238], [0.042, 11.019, 0.12], [0.238, 0.12, 11.576]], "sites_fractional": [["O", 0.6154, 0.213, 0.0927], ["B", 0.2579, 0.8469, 0.2986], ["O", 0.6524, 0.1505, 0.8973], ["O", 0.9152, 0.7554, 0.8762], ["B", 0.5542, 0.1126, 0.1305], ["O", 0.0588, 0.2322, 0.2099], ["B", 0.7246, 0.2727, 0.454], ["Tm", 0.946, 0.6704, 0.3088], ["O", 0.459, 0.5613, 0.2374], ["B", 0.6552, 0.9425, 0.6598], ["O", 0.6034, 0.5957, 0.0207], ["O", 0.9539, 0.0248, 0.5678], ["O", 0.727, 0.6818, 0.3657], ["Tm", 0.0788, 0.8316, 0.5451], ["O", 0.2487, 0.5491, 0.1278], ["O", 0.7267, 0.3906, 0.7418], ["O", 0.3034, 0.8974, 0.8066], ["O", 0.1098, 0.6305, 0.577], ["B", 0.2796, 0.2741, 0.47], ["B", 0.0927, 0.331, 0.5828], ["O", 0.9128, 0.7971, 0.6759], ["O", 0.9088, 0.5957, 0.4944], ["O", 0.9165, 0.8343, 0.4339], ["O", 0.7739, 0.7245, 0.0432], ["O", 0.1939, 0.1263, 0.9998], ["B", 0.4474, 0.2248, 0.6391], ["Tm", 0.9294, 0.9685, 0.7806], ["O", 0.3706, 0.4436, 0.7596], ["B", 0.3985, 0.3416, 0.0364], ["B", 0.8963, 0.7113, 0.7634], ["O", 0.5429, 0.9191, 0.704], ["B", 0.6544, 0.6893, 0.0705], ["O", 0.6884, 0.3935, 0.4513], ["B", 0.2026, 0.2618, 0.9949], ["Tm", 0.7162, 0.2033, 0.7193], ["O", 0.4699, 0.9938, 0.4275], ["O", 0.7316, 0.9961, 0.7314], ["B", 0.9709, 0.951, 0.2073], ["O", 0.5046, 0.3689, 0.3105], ["Tm", 0.4952, 0.182, 0.3939], ["O", 0.0451, 0.9907, 0.9327], ["O", 0.0841, 0.9724, 0.1722], ["O", 0.1059, 0.8949, 0.727], ["Tm", 0.6038, 0.9401, 0.8881], ["O", 0.2439, 0.7918, 0.9858], ["Tm", 0.4121, 0.6672, 0.0685], ["O", 0.5591, 0.19, 0.6088], ["B", 0.2266, 0.8901, 0.7174], ["O", 0.401, 0.2296, 0.7491], ["B", 0.6653, 0.2277, 0.9842], ["B", 0.5386, 0.6103, 0.6629], ["O", 0.8928, 0.2873, 0.0944], ["O", 0.19, 0.7913, 0.3839], ["O", 0.1087, 0.6919, 0.1883], ["O", 0.1154, 0.1509, 0.812], ["B", 0.3279, 0.8459, 0.9135], ["B", 0.0162, 0.2771, 0.1131], ["O", 0.0874, 0.3125, 0.0172], ["O", 0.6367, 0.6027, 0.5878], ["O", 0.2821, 0.9661, 0.2845], ["O", 0.011, 0.4301, 0.5661], ["O", 0.8015, 0.2446, 0.5417], ["B", 0.142, 0.6017, 0.1137], ["Tm", 0.7528, 0.9033, 0.1411], ["O", 0.9077, 0.5471, 0.1771], ["O", 0.4403, 0.3339, 0.9239], ["O", 0.3376, 0.7726, 0.2328], ["Tm", 0.0642, 0.8207, 0.0342], ["Tm", 0.4535, 0.8553, 0.554], ["O", 0.8801, 0.0239, 0.2479], ["B", 0.7915, 0.7898, 0.9279], ["B", 0.8379, 0.3633, 0.0221], ["B", 0.4738, 0.4383, 0.2194], ["O", 0.5439, 0.5621, 0.7755], ["O", 0.0835, 0.552, 0.3881], ["O", 0.691, 0.1785, 0.3874], ["O", 0.4325, 0.6591, 0.6335], ["O", 0.6985, 0.762, 0.8552], ["O", 0.9276, 0.8338, 0.1777], ["O", 0.4663, 0.1169, 0.2148], ["B", 0.9683, 0.1396, 0.6141], ["Tm", 0.715, 0.5315, 0.8671], ["O", 0.0589, 0.5837, 0.0262], ["B", 0.4266, 0.5354, 0.8227], ["Tm", 0.477, 0.9137, 0.2595], ["O", 0.8482, 0.6038, 0.7382], ["O", 0.2937, 0.2868, 0.0758], ["O", 0.5305, 0.7549, 0.3948], ["Tm", 0.8188, 0.0134, 0.4265], ["O", 0.4418, 0.8472, 0.9517], ["O", 0.1995, 0.36, 0.5074], ["O", 0.364, 0.5373, 0.455], ["O", 0.5916, 0.7668, 0.1419], ["O", 0.6896, 0.906, 0.5507], ["O", 0.7335, 0.335, 0.9697], ["O", 0.27, 0.8751, 0.6052], ["O", 0.2404, 0.304, 0.8737], ["B", 0.3686, 0.3253, 0.8254], ["B", 0.9473, 0.5398, 0.0691], ["B", 0.6475, 0.7756, 0.3569], ["Tm", 0.2167, 0.132, 0.2103], ["O", 0.5858, 0.9991, 0.0919], ["O", 0.9085, 0.1586, 0.7199], ["O", 0.3756, 0.5894, 0.9092], ["O", 0.378, 0.2536, 0.5425], ["O", 0.8769, 0.4789, 0.9878], ["O", 0.4645, 0.4024, 0.1084], ["O", 0.6786, 0.8914, 0.3177], ["B", 0.1193, 0.0856, 0.9176], ["B", 0.0346, 0.5516, 0.5047], ["O", 0.7954, 0.9209, 0.9509], ["O", 0.1434, 0.3422, 0.7025], ["B", 0.1602, 0.2646, 0.7905], ["Tm", 0.2691, 0.5227, 0.61], ["Tm", 0.8148, 0.4435, 0.5873], ["Tm", 0.5516, 0.5398, 0.4057], ["Tm", 0.7904, 0.7329, 0.5499], ["Tm", 0.256, 0.6038, 0.3158], ["O", 0.2873, 0.2175, 0.3696], ["O", 0.0515, 0.2133, 0.5622]]}, "run_times": ["r²SCAN and HSE06 on the channel's crystal in our DFT code (8 atoms): 8 s on 16 vCPUs (Intel Xeon).", "melt, quench and vibrations of the glass with PET-MAD, 6 runs (120 atoms): 2,386 to 2,698 s each on 4 vCPUs (AMD EPYC).", "r²SCAN relaxation of the glass in our DFT code, 6 runs (120 atoms): 343 to 476 s each on 16 vCPUs (AMD EPYC, Intel Xeon).", "levels of the glass in our DFT code, once with HSE06 and twice with dielectric-dependent PBE0, 6 runs (120 atoms): 217 to 1,059 s each on 16 vCPUs (AMD EPYC, Intel Xeon).", "melt and quench of the insulator on the channel with PET-MAD, 10 runs (285 atoms): 696 to 2,071 s each on 16 vCPUs (AMD EPYC, Intel Xeon).", "r²SCAN relaxation of the stack in our DFT code, 10 runs (381 atoms): 210 to 502 s each on 16 vCPUs (AMD EPYC, Intel Xeon)."]}